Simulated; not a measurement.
{"title": "A matched pair for the selective deposition of Mo: MoCl₅, with Hhfac as the inhibitor, on TiN(100) and on SiO₂", "precursor": "MoCl₅ [molybdenum pentachloride]", "inhibitor": "Hhfac [hexafluoroacetylacetone (enol)]", "co-reactant": "H₂ [hydrogen]", "series": ["Selective deposition: each precursor, after Hhfac [hexafluoroacetylacetone (enol)], on two surfaces. The first is bare TiN(100), and the second is amorphous SiO₂ with 4.1 OH per nm²", "Selective deposition: MoCl₅ [molybdenum pentachloride], after each inhibitor, on two surfaces. The first is bare TiN(100), and the second is amorphous SiO₂ with 4.1 OH per nm²"], "method": "Plane-wave PAW DFT, on periodic slabs. Learned potentials quenched any glass and proposed the poses and paths, and r²SCAN+rVV10 refined the lowest, so it gives the structures, bond lengths and charges. The other functionals' energies are single points on those structures, with hybrids only where the slab has a gap. A lower pose or path may exist, and only a few sorts of first reaction were searched. On a layer those were up to three sorts at what is left of the surface, and one attack on the inhibitor.", "known_errors": "Such calculations failed our test of whether they predict a measured selectivity. A kinetic rule, which we fixed beforehand, turned their energies into a call of growth on one surface, on the other, or with no selectivity. It was right for 22 of 50 published cases (44%), where always saying “no selectivity” is right for 25. Of the 25 selective cases it got 6 and had 3 backwards, and it called 9 of the other 25 selective. Where all the functionals agreed it was right for 19 of 38. On 24 further cases it got 11, as does that same guess. This tests the slabs, the energies and that rule together, and says nothing of any one energy's accuracy. The simpler comparisons of rates that are given here weren't tested themselves, and neither they nor the methods' agreement should be read as a forecast of whether or where a film grows. Each surface is one small, ideal patch, which is taken to stay as it is. A rate is that of the most reactive site that was found, however scarce, so a face with few such sites can seem as reactive as one with many. Steps, grain boundaries, dirt, later reactions, the precursor's decomposition in the gas and the growth of nuclei are left out, so a ratio of first steps' rates isn't a film's selectivity. This method's transition states missed our check against measurements: r²SCAN+rVV10 put 18 of 19, mostly of small molecules on silicon and metals, lower against the gas than experiments do, and was off by 0.38 eV on average (76% of their mean size, or 3.7 decades in a rate at 250 °C), and rev-vdW-DF2 by 0.30 eV (59%). A second check judged r²SCAN+rVV10's mean errors by pass marks that we fixed beforehand. Its measurements are mostly of small molecules, and its desorptions mostly of weakly bound ones, near 200 K. The 55 free-energy barriers to desorption from metals were 22% off, mostly too high, which passes, but is no better than guessing one value for all (rev-vdW-DF2 was 30% off, mostly too low, and misses). Without Au and Ag r²SCAN+rVV10's error is 32%, which would miss. The 31 on bare oxides and graphite were 18% off, which passes (rev-vdW-DF2 was 29% off, and misses). The 20 prefactors of desorption were 1.5 decades off, mostly too high, which only just passes, but is no better than guessing one value for all. The 16 free-energy barriers to a first reaction on metals were 26% off, mostly too low, which misses (rev-vdW-DF2 was 26% off, mostly too low, and misses). The 14 free-energy barriers to a layer's decomposition on metals were 51% off, mostly too high, which misses, and is no better than guessing one value for all (rev-vdW-DF2 was 50% off, and misses). The worst was four times too high, in a perfect layer that left its fragments no free site, and 3 more layers gave no value. The 10 chances that a precursor reacts at a collision were 4.2 decades off, too high in 8, which misses, and is no better than guessing one value for all (rev-vdW-DF2 was 4.0 decades off, too high in 8, and misses). About half of those references are our estimates from the dose that saturates a face, whereas the calculation is for its best site. The 12 chances that H₂ or CH₄ reacts at a collision with a metal were 1.6 decades off, too high in 12, which passes (rev-vdW-DF2 was 1.0 decades off, too high in 10, and passes). The 43 full layers' densities were 27% off, which misses. On metals the outcome was right for 42 of 43 molecules that react on heating, and 18 of 27 that leave whole, which misses. Another 5 of its slowest cases hadn't ended. No rate was checked for a precursor of Mo, Ru or Hf, on a native oxide, or for any precursor on a layer. The SiO₂ slab isn't in its lowest form. The values here count from the slab as it was prepared, unless they say otherwise.", "definitions": "Energies are electronic ones, in eV, with no zero-point term. A binding energy, a top and a reaction energy count from the surface and the molecule apart, and are negative where they lie lower. A reaction's top is its highest saddle, or what stands in for one, and its products may lie higher still. Its barrier is that top above the whole molecule's bound state, as it's given. No barrier was searched between that state and the gas or a path's start, so the desorption barrier is taken as the binding's size. A reaction's values are those of the site where its path was followed, and its product may lie lower at another. A table of the fastest reaction's rates takes each method's own fastest at each temperature. But on a layer each reaction's way in from the gas was followed too, and gives the top where it's the harder step. A layer's loss counts from the intact layer, with any co-reactant apart. It's that of one of the better-held molecules, so a weaker one may go sooner, and the last ones later. A method that has no value for it is given r²SCAN+rVV10's in the fates. Those and the uptakes are a freshly dosed layer's, before any co-reactant. A star marks what is bound to the surface, and ·H a molecule or ligand that has taken up a hydrogen.", "rates": {"about": "Rates are by transition-state theory, from each named method's energies on r²SCAN+rVV10's structures, with a value for each temperature. The spread is the range of the methods' logarithms. rev-vdW-DF2 and optB88-vdW are close kin, so their agreement shows little. Gases are ideal, with their translation, rigid rotation, symmetry number and spin. Calculated vibrations are r²SCAN+rVV10's harmonic ones, of the whole molecule and of the surface's light atoms that it engages. A small imaginary one counts as real, and any under 50 cm⁻¹ is raised to that. Vibrations from the clean face are r²SCAN+rVV10's harmonic ones for the same sort of state without the inhibitor, so they leave out any entropy that crowding takes. Estimated vibrations come from a rule of ours, which turns a gas's rigid motions into soft vibrations and is fitted to calculated ones, so their prefactors are only typical ones. On 919 calculated states, most of them outside that fit, it misses the free energy's thermal part by 12% on average (about 13-fold in a rate at 280 °C), and by far more with bulky ligands, so it's shifted to match a like calculated state where there is one. Every site is taken to cover 0.2 nm², to match the calculated one, to ignore its neighbours and to trap each molecule that strikes it while it's empty. Desorption follows from that by detailed balance. “At once” marks a constant over kT/h, about 10¹³ s⁻¹, where this theory fails and no spread is given. A reaction's rate is how fast an unreacted site is converted for good, if that were its only reaction. A product can fall back until its by-product leaves, or until a further step uses it up, which is assumed to take a second. Only the time that a site spends unreacted is counted, so a rate can exceed that step's. A layer's group that leaves as a molecule counts as lost only once it's in the gas. An H atom that splits off an arriving molecule on a metal is assumed not to return. The rate includes the wait for a molecule, so it can't exceed the collisions, and methods that all reach that limit may still differ on the barrier. Tunnelling, other conformers and a weakly bound molecule's free gliding are left out, so the spread isn't the whole error. These are single steps on an ideal face, and not rates of growth.", "celsius": [250, 400, 550], "pressures_Pa": {"precursor": 10, "inhibitor": 100, "co-reactant": 100}}, "surfaces": {"TiN(100)": {"is": "bare TiN(100)", "work_function_eV": {"r²SCAN+rVV10": 2.79}}, "SiO₂": {"is": "amorphous SiO₂ with 4.1 OH per nm²", "note": "This is one patch of 1.5 nm² of one glass, whose sites differ from each other and from other patches'. It has strained small rings, and hollows about 5 Å deep.", "slab's_band_edges_from_the_vacuum_eV": {"r²SCAN+rVV10": {"highest_filled": -8.15, "lowest_empty": -1.93}, "HSE06-D3(BJ)": {"highest_filled": -9.09, "lowest_empty": -1.75}}}}, "precursor_on_the_clean_surfaces": {"TiN(100)": {"cell": "1.16 nm², 104 atoms before the gas, 3×3 k-points and 510 eV", "whole_molecule": {"held_by": "4 bonds between its Cl and the face's Ti and 1 bond between its Mo and the face's N", "shortest_distances_Å": {"its Cl to the face's Ti": 2.42, "its Mo to the face's N": 2.23}, "its_most_stretched_bond": "Mo–Cl, by 10%", "bader_charge_of_the_bound_molecule_e": -1.43, "binding_energy_eV": {"r²SCAN+rVV10": -6.57, "rev-vdW-DF2": -5.69, "optB88-vdW": -5.89, "spread": "0.88 eV (13%)"}, "vibrations": "calculated", "desorption": {"log10_prefactor_per_second_at_400_C": 18.9, "log10_rate_constant_per_second": {"r²SCAN+rVV10": [-43.1, -29.3, -20.5], "rev-vdW-DF2": [-34.6, -22.7, -15.1], "optB88-vdW": [-36.6, -24.2, -16.4], "spread": [8.5, 6.6, 5.4]}}}, "fastest_reaction_by_r²SCAN+rVV10_at_400_C": {"equation": "MoCl₅ → MoCl₄* + Cl*", "doubts": ["Some of these results are doubtful; see the notes after them."], "sort": "scission of its Mo–Cl bond", "lengths_at_its_top_Å": {"Mo–Cl, parting": 3.46}, "bader_charge_of_the_gas's_atoms_at_its_end_e": -1.78, "barrier_eV": {"r²SCAN+rVV10": 0.94, "rev-vdW-DF2": 0.86, "optB88-vdW": 0.83, "spread": "0.11 eV (12%)"}, "top_eV": {"r²SCAN+rVV10": -5.63, "rev-vdW-DF2": -4.83, "optB88-vdW": -5.07, "spread": "0.80 eV (14%)"}, "reaction_energy_eV": {"r²SCAN+rVV10": -6.79, "rev-vdW-DF2": -5.97, "optB88-vdW": -6.19, "spread": "0.82 eV (12%)"}, "vibrations": "calculated", "log10_prefactor_per_second_at_400_C": 12.8, "notes_on_the_results": {"doubts": ["By r²SCAN+rVV10 at 400 °C its product mostly falls back, so its rate rests on the assumed further step, and would be higher if that is quicker."]}}, "log10_rate_of_the_fastest_reaction_per_site_per_second": {"r²SCAN+rVV10": [2.2, 1.7, 1.4], "rev-vdW-DF2": [2.8, 2.2, 1.8], "optB88-vdW": [2.9, 2.3, 1.9], "spread": [0.7, 0.6, 0.5]}}, "SiO₂": {"cell": "1.45 nm², 101 atoms before the gas, 1×1 k-points and 540 eV", "whole_molecule": {"held_by": "1 bond between its Mo and the face's O and 1 hydrogen bond between its Cl and the face's H", "shortest_distances_Å": {"its Mo to the face's O": 2.28, "its Cl to the face's H": 2.11}, "bader_charge_of_the_bound_molecule_e": -0.04, "binding_energy_eV": {"r²SCAN+rVV10": -1.08, "rev-vdW-DF2": -0.9, "optB88-vdW": -1.18, "HSE06-D3(BJ)": -1.15, "spread": "0.28 eV (26%)"}, "vibrations": "calculated", "desorption": {"log10_prefactor_per_second_at_400_C": 17.6, "log10_rate_constant_per_second": {"r²SCAN+rVV10": [8.3, 10.4, 11.7], "rev-vdW-DF2": [10.0, 11.7, 12.8], "optB88-vdW": [7.4, 9.7, 11.1], "HSE06-D3(BJ)": [7.6, 9.9, 11.3], "spread": [2.6, 2.0, 1.7]}}}, "fastest_reaction_by_r²SCAN+rVV10_at_400_C": {"equation": "O–H* + MoCl₅ → O–MoCl₄* + HCl", "doubts": ["Some of these results are doubtful; see the notes after them."], "sort": "exchange of its Cl with the face's O–H", "lengths_at_its_top_Å": {"O–H, parting": 1.83, "H–Cl, forming": 1.31, "Mo–O, forming": 1.96}, "barrier_eV": {"r²SCAN+rVV10": 0.66, "rev-vdW-DF2": 0.6, "optB88-vdW": 0.56, "HSE06-D3(BJ)": 0.64, "spread": "0.10 eV (15%)"}, "top_eV": {"r²SCAN+rVV10": -0.41, "rev-vdW-DF2": -0.31, "optB88-vdW": -0.62, "HSE06-D3(BJ)": -0.51, "spread": "0.31 eV (76%)"}, "reaction_energy_with_the_by_product_in_the_gas_eV": {"r²SCAN+rVV10": -0.2, "rev-vdW-DF2": -0.15, "optB88-vdW": -0.4, "HSE06-D3(BJ)": -0.35, "spread": "0.25 eV (125%)"}, "the_same_with_the_product_settled_to_a_lower_form_which_the_rates_do_not_use_eV": {"r²SCAN+rVV10": -0.67, "rev-vdW-DF2": -0.5, "optB88-vdW": -0.65, "HSE06-D3(BJ)": -0.72, "spread": "0.22 eV (33%)"}, "desorption_barrier_of_the_by_product_eV": {"r²SCAN+rVV10": 0.34, "rev-vdW-DF2": 0.31, "optB88-vdW": 0.4, "HSE06-D3(BJ)": 0.37, "spread": "0.09 eV (26%)"}, "vibrations": "calculated", "log10_prefactor_per_second_at_400_C": 13.3, "notes_on_the_results": {"doubts": ["Another proposed path, which might be lower, came to nothing in DFT."]}}, "log10_rate_of_the_fastest_reaction_per_site_per_second": {"r²SCAN+rVV10": [3.1, 2.3, 1.8], "rev-vdW-DF2": [2.2, 1.6, 1.2], "optB88-vdW": [4.1, 3.7, 3.1], "HSE06-D3(BJ)": [3.8, 3.0, 2.4], "spread": [1.9, 2.1, 1.9]}, "other_reactions": [{"equation": "MoCl₅ → MoCl₄* + Cl*", "no_result": "DFT followed it, but its top, its product or its rate was unsound, so its values are left out. As calculated it wasn't clearly faster than those that are given, though it might be."}]}}, "inhibitor_on_the_clean_surfaces": {"TiN(100)": {"cell": "1.16 nm², 104 atoms before the gas, 3×3 k-points and 570 eV", "whole_molecule": {"held_by": "2 bonds between its O and the face's Ti and 1 bond between its C and the face's Ti", "shortest_distances_Å": {"its O to the face's Ti": 2.01, "its C to the face's Ti": 2.32}, "its_most_stretched_bond": "C–O, by 12%", "bader_charge_of_the_bound_molecule_e": -1.39, "binding_energy_eV": {"r²SCAN+rVV10": -3.35, "rev-vdW-DF2": -2.72, "optB88-vdW": -3.03, "spread": "0.63 eV (19%)"}, "vibrations": "calculated", "desorption": {"log10_prefactor_per_second_at_400_C": 19.0, "log10_rate_constant_per_second": {"r²SCAN+rVV10": [-12.3, -5.3, -0.9], "rev-vdW-DF2": [-6.2, -0.6, 3.0], "optB88-vdW": [-9.3, -2.9, 1.0], "spread": [6.1, 4.7, 3.9]}}}, "fastest_reaction_by_r²SCAN+rVV10_at_400_C": {"equation": "Hhfac → hfac* + H*, by O–H scission, with the H going to the face's N", "doubts": ["Some of these results are doubtful; see the notes after them."], "sort": "scission of its O–H bond at the face's N", "lengths_at_its_top_Å": {"O–H, parting": 1.22, "H–N, forming": 1.27}, "bader_charge_of_the_gas's_atoms_at_its_end_e": -1.34, "barrier_eV": {"r²SCAN+rVV10": 0.68, "rev-vdW-DF2": 0.74, "optB88-vdW": 0.76, "spread": "0.08 eV (12%)"}, "top_eV": {"r²SCAN+rVV10": -2.66, "rev-vdW-DF2": -1.97, "optB88-vdW": -2.27, "spread": "0.69 eV (26%)"}, "vibrations": "calculated", "log10_prefactor_per_second_at_400_C": 12.0, "notes_on_the_results": {"doubts": ["By r²SCAN+rVV10 at 400 °C its H could return within a second, so its rate holds only if that H is carried off."]}}}, "SiO₂": {"cell": "1.45 nm², 101 atoms before the gas, 1×1 k-points and 570 eV", "whole_molecule": {"held_by": "1 hydrogen bond between its O and the face's H", "shortest_distances_Å": {"its O to the face's H": 1.84}, "bader_charge_of_the_bound_molecule_e": 0.0, "binding_energy_eV": {"r²SCAN+rVV10": -0.92, "rev-vdW-DF2": -0.8, "optB88-vdW": -1.08, "HSE06-D3(BJ)": -0.84, "ωB97M-V": -0.91, "spread": "0.28 eV (30%)"}, "vibrations": "calculated", "desorption": {"log10_prefactor_per_second_at_400_C": 18.0, "log10_rate_constant_per_second": {"r²SCAN+rVV10": [10.5, 12.2, "at once"], "rev-vdW-DF2": [11.7, 13.1, "at once"], "optB88-vdW": [9.0, 11.0, 12.3], "HSE06-D3(BJ)": [11.3, 12.8, "at once"], "ωB97M-V": [10.6, 12.3, "at once"], "spread": [2.7, 2.1, null]}}}, "fastest_reaction_by_r²SCAN+rVV10_at_400_C": {"equation": "OH* + Hhfac → hfac* + H₂O", "sort": "condensation of its O–H with the face's O–H group", "lengths_at_its_top_Å": {"O–H, parting": 1.34, "Si–O, parting": 1.76, "H–O, forming": 1.1, "Si–O, forming": 2.14}, "barrier_eV": {"r²SCAN+rVV10": 1.14, "rev-vdW-DF2": 1.18, "optB88-vdW": 1.2, "HSE06-D3(BJ)": 1.27, "ωB97M-V": 1.27, "spread": "0.13 eV (11%)"}, "top_eV": {"r²SCAN+rVV10": 0.22, "rev-vdW-DF2": 0.39, "optB88-vdW": 0.13, "HSE06-D3(BJ)": 0.43, "ωB97M-V": 0.36, "spread": "0.30 eV (136%)"}, "reaction_energy_with_the_by_product_in_the_gas_eV": {"r²SCAN+rVV10": 0.0, "rev-vdW-DF2": 0.1, "optB88-vdW": -0.19, "HSE06-D3(BJ)": 0.01, "ωB97M-V": -0.12, "spread": "0.29 eV"}, "desorption_barrier_of_the_by_product_eV": {"r²SCAN+rVV10": 0.39, "rev-vdW-DF2": 0.31, "optB88-vdW": 0.36, "HSE06-D3(BJ)": 0.31, "ωB97M-V": 0.35, "spread": "0.08 eV (21%)"}, "vibrations": "calculated", "log10_prefactor_per_second_at_400_C": 10.6}, "other_reactions": [{"equation": "Hhfac → hfac* + H*, by O–H scission, opening one of the face's Si–O bonds", "notes_on_the_results": {"doubts": ["At 400 °C its product mostly falls back."]}}]}}, "inhibitor_layers": {"TiN(100)": {"form": "a layer of C₅HO₂F₆ from Hhfac, held by O–Ti bonds (Hhfac → C₅HO₂F₆* + ½ H₂)", "doubts": ["Some of these results are doubtful; see the notes after them."], "molecules_in_the_cell": 5, "molecules_per_nm2": 2.8, "height_Å": 5.3, "bonds_to_the_face": {"O–Ti": {"for_each_molecule": 2.0, "mean_Å": 1.95}, "F–Ti": {"for_each_molecule": 0.2, "mean_Å": 2.37}}, "share_of_the_face_hidden_from_above": 0.97, "widest_opening_from_above_Å": 1.1, "widest_opening_with_one_missing_Å": 2.9, "energy_of_adding_the_first_eV": {"r²SCAN+rVV10": -3.36, "rev-vdW-DF2": -2.62, "optB88-vdW": -3.01, "spread": "0.74 eV (22%)"}, "loss_by_H₂": {"equation": "C₅HF₆O₂* + H₂ → Hhfac + H*", "doubts": ["Some of these results are doubtful; see the notes after them."], "top_eV": {"r²SCAN+rVV10": 1.35, "rev-vdW-DF2": 1.41, "optB88-vdW": 1.41, "spread": "0.06 eV (4%)"}, "reaction_energy_with_the_by_product_in_the_gas_eV": {"r²SCAN+rVV10": 2.77, "rev-vdW-DF2": 2.21, "optB88-vdW": 2.76, "spread": "0.56 eV (20%)"}, "vibrations": "calculated", "log10_rate_per_molecule_per_second": {"r²SCAN+rVV10": [-16.7, -10.7, -7.0], "rev-vdW-DF2": [-11.6, -7.9, -5.8], "optB88-vdW": [-16.6, -10.6, -6.9], "spread": [2.8, 1.2]}, "notes_on_the_results": {"doubts": ["Its saddle is DFT's version of a proposed path's top, and wasn't joined to the reactants and the product, so a higher one may lie on the way.", "The layer is crowded, in that its weakest molecule gains 1.2 eV less than a lone one in r²SCAN+rVV10. Any one molecule's loss can relieve that, so a fast loss may only thin the layer."]}}, "notes_on_the_results": {"doubts": ["The program warned of the cell with 6 molecules (density in vacuum)."]}}, "SiO₂": {"form": "a layer of C₅HO₂F₆ from Hhfac, held by O–Si bonds, in place of some of the face's OH (Hhfac + OH* → C₅HO₂F₆* + H₂O)", "molecules_in_the_cell": 4, "molecules_per_nm2": 2.8, "height_Å": 4.3, "bonds_to_the_face": {"O–Si": {"for_each_molecule": 1.0, "mean_Å": 1.66}}, "hydrogen_bonds": {"the face's O–H to its O": {"for_each_molecule": 0.5, "mean_Å": 1.79}}, "share_of_the_face_hidden_from_above": 0.89, "widest_opening_from_above_Å": 2.5, "widest_opening_with_one_missing_Å": 3.8, "face's_protons_left_in_the_cell": {"O–H": 2}, "energy_of_adding_the_first_eV": {"r²SCAN+rVV10": 0.0, "rev-vdW-DF2": 0.1, "optB88-vdW": -0.19, "HSE06-D3(BJ)": 0.01, "ωB97M-V": -0.12, "spread": "0.29 eV"}, "notes_on_the_results": {"doubts": ["By r²SCAN+rVV10 this form wouldn't be taken up in 100 s at 100 Pa and then stay for a second, between 100 and 300 °C, so the layer may not form.", "At 200 °C, with the inhibitor at 100 Pa and what it gives off at 0.1 Pa, this layer's free energy is about 0.9 eV a cell above that of a layer of 1 molecule, by r²SCAN+rVV10 and a lone molecule's thermal terms. So it would fill only with more of the inhibitor, or less of that gas."]}}}, "precursor_on_a_full_layer": {"TiN(100)": {"cell": "1.78 nm², with 230 atoms in the slab and its layer, 2×2 k-points and a cutoff of 570 eV", "doubts": ["Some of these results are doubtful; see the notes after them."], "whole_molecule": {"held_by": "the charge that it has traded with the surface, with no bond or hydrogen bond, going by distances", "shortest_distances_Å": {"its Cl to an inhibitor's H": 2.61}, "height_of_its_Mo_above_the_undisturbed_layer's_highest_heavy_atom_Å": 2.2, "bader_charge_of_the_bound_molecule_e": -0.44, "binding_energy_eV": {"r²SCAN+rVV10": -0.83, "rev-vdW-DF2": -0.6, "optB88-vdW": -0.82, "spread": "0.23 eV (28%)"}, "vibrations": "estimated", "desorption": {"log10_prefactor_per_second_at_400_C": 16.8, "log10_rate_constant_per_second": {"r²SCAN+rVV10": [10.2, 11.7, 12.6], "rev-vdW-DF2": [12.4, "at once", "at once"], "optB88-vdW": [10.3, 11.8, 12.7], "spread": [2.2, null, null]}}}, "fastest_reaction_by_r²SCAN+rVV10_at_400_C": {"equation": "MoCl₅ → MoCl₄* + Cl*", "doubts": ["Some of these results are doubtful; see the notes after them."], "sort": "scission of its Mo–Cl bond", "lengths_at_its_top_Å": {"Mo–Cl, parting": 2.75}, "barrier_eV": {"r²SCAN+rVV10": 0.81, "rev-vdW-DF2": 1.41, "optB88-vdW": 1.26, "spread": "0.60 eV (74%)"}, "reaction_energy_eV": {"r²SCAN+rVV10": -1.29, "rev-vdW-DF2": -0.7, "optB88-vdW": -0.97, "spread": "0.59 eV (46%)"}, "vibrations": "from the clean face and estimated", "log10_prefactor_per_second_at_400_C": 10.8, "notes_on_the_results": {"doubts": ["By r²SCAN+rVV10 at 400 °C its product mostly falls back, so its rate rests on the assumed further step, and would be higher if that is quicker.", "Its saddle wasn't followed down to the reactants and the products.", "Its product is a neutral MoCl₄ with no bond to the face or the layer, which could desorb. That wasn't calculated, so its rate isn't that of anything's staying, and leaves out any escape before that product falls back.", "Other bonds changed too, or an inhibitor was pushed up, and the energies include that."]}}, "log10_rate_of_the_fastest_reaction_per_site_per_second": {"r²SCAN+rVV10": [-3.7, -6.1, -7.7], "rev-vdW-DF2": [-11.1, -10.5, -11.3], "optB88-vdW": [-7.6, -8.5, -9.6], "spread": [7.4, 4.4, 3.6]}, "notes_on_the_results": {"doubts": ["The bound precursor is partly or wholly an ion, with no bond to the face or the layer. Such ions repel, so this binding holds only for about one to a cell, and doesn't show that they would fill the sites. No hybrid checked that transfer of charge, which semilocal functionals tend to overstate."]}}, "SiO₂": "It wasn't calculated, since this layer isn't shown to stay at any of these temperatures, by any of the methods."}, "precursor_on_a_layer_with_one_molecule_missing": {"TiN(100)": {"cell": "1.78 nm², with 216 atoms in the slab and its layer, 2×2 k-points and a cutoff of 570 eV", "whole_molecule": {"held_by": "bonding of its Cl to the face's Ti and bonding of its Mo to the face's N", "shortest_distances_Å": {"its Cl to the face's Ti": 2.36}, "height_of_its_Mo_above_the_undisturbed_layer's_highest_heavy_atom_Å": -3.1, "bader_charge_of_the_bound_molecule_e": -1.21, "binding_energy_eV": {"r²SCAN+rVV10": -4.69, "rev-vdW-DF2": -3.84, "optB88-vdW": -4.17, "spread": "0.85 eV (18%)"}, "vibrations": "estimated", "desorption": {"log10_prefactor_per_second_at_400_C": 19.3, "log10_rate_constant_per_second": {"r²SCAN+rVV10": [-25.1, -15.2, -8.9], "rev-vdW-DF2": [-16.9, -8.8, -3.7], "optB88-vdW": [-20.1, -11.3, -5.7], "spread": [8.2, 6.4]}}}, "reactions": "The products of scission of its Mo–Cl bond didn't keep their bonds as DFT relaxed them. The products of an attack at the O that anchors the inhibitor, with a ligand going to the face's Ti didn't keep their bonds as DFT relaxed them."}, "SiO₂": "It wasn't calculated, since this layer isn't shown to stay at any of these temperatures, by any of the methods."}, "comparison": {"about": "These are calculated steps on ideal slabs, and no forecast of whether or where a film grows, even where the methods agree. A rule that we built on such steps called 22 of 50 published cases of selective deposition rightly (44%), where always saying “no selectivity” gets 25. What follows comes from the same states as the rates above. The precursor's uptake is how often an empty site gains it for at least a second. Where the bound molecule stays that long, every collision is assumed to count, less any that a calculated saddle before that state turns back. Otherwise it's the collisions times the chance of its likeliest reaction that leaves its central atom there. It has a range where a product can fall back or carry that atom off, or where the whole molecule, if it ignored its neighbours, would fill most sites but leaves within a second, as the further step that uses that state up takes a second or no time. Where r²SCAN+rVV10 has a by-product leave within that second, its calculated exit is the further step, and gives no range. By our own criterion the inhibitor stays where a lone molecule takes the layer's form within 100 s at 100 Pa, and then can't return to the gas within a second. A form that loses an H to a metal, or an acidic one to a bare metallic nitride's N or a metal's adsorbed O (whose hop to the metal is assumed), stays instead unless it's over 0.2 eV uphill in free energy, with that H adsorbed or gone as H₂ at 0.1 Pa, and always where we lack the H's energy. The layer is then taken to be complete, unless heat removes one of its molecules, or takes one over the top of a scission on a metal (other than a β hydrogen's), within a second, which may only thin it, and the precursor then has no rate. Nor has it where a form that wouldn't last crosses such a top, or loses one of two fragments other than H, sooner than it returns to the gas. Otherwise, where no form stays the surface is taken to be clean, though a few molecules may still break there, and where only another form does, whose layer wasn't calculated, the precursor has no rate. A layer is full by our own cut-off on what a further molecule gains, and a missing molecule's site is as it was before the inhibitor came. Further bonds, cross-links and reactions of a molecule's leftover ligands are left out, and only a few sorts of loss were searched. A form that has given off a by-product is assumed not to return, though on a hydroxylated oxide it might, by taking a neighbouring OH's proton.", "the_inhibitor's_fate": {"TiN(100)": {"note": "These leave out its decomposition, which has no calculated rate.", "r²SCAN+rVV10": ["stays unless it decomposes", "stays unless it decomposes", "stays unless it decomposes"], "rev-vdW-DF2": ["stays unless it decomposes", "stays unless it decomposes", "stays unless it decomposes"], "optB88-vdW": ["stays unless it decomposes", "stays unless it decomposes", "stays unless it decomposes"]}, "SiO₂": {"r²SCAN+rVV10": ["reacts too slowly to stay", "reacts too slowly to stay", "reacts too slowly to stay"], "rev-vdW-DF2": ["reacts too slowly to stay", "reacts too slowly to stay", "reacts too slowly to stay"], "optB88-vdW": ["reacts too slowly to stay", "reacts too slowly to stay", "reacts too slowly to stay"], "HSE06-D3(BJ)": ["reacts too slowly to stay", "reacts too slowly to stay", "reacts too slowly to stay"], "ωB97M-V": ["reacts too slowly to stay", "reacts too slowly to stay", "reacts too slowly to stay"]}}, "log10_of_the_precursor's_uptake_on_TiN(100)_over_that_on_SiO₂": {"without the inhibitor": {"r²SCAN+rVV10": [1.0, 1.8, 2.2], "rev-vdW-DF2": [2.0, 2.5, 2.8], "optB88-vdW": [0.0, 0.4, 1.0], "spread": [2.0, 2.1, 1.8]}}, "at_400_C": {"the inhibitor": "By r²SCAN+rVV10, on TiN(100) the inhibitor stays unless it decomposes, and on SiO₂ it reacts too slowly to stay. On TiN(100) no rate is given for the layer's loss by heat. On SiO₂ the inhibitor would react in about 10^4.2 s, so a longer dose or a slightly lower barrier would leave some of it.", "without the inhibitor": "By r²SCAN+rVV10, on TiN(100) the precursor binds by 6.6 eV and stays, and is assumed to be taken up at every collision, which is an upper limit, as any barrier on its way in is left out. On SiO₂ the precursor is taken up by reacting (O–H* + MoCl₅ → O–MoCl₄* + HCl), at about 10^2 s⁻¹. On SiO₂ that reaction may have an easier way than the one that is given, so the rate may be too low. Its calculated uptake is at least tenfold faster on TiN(100) by r²SCAN+rVV10 and rev-vdW-DF2, but within tenfold on the two by optB88-vdW. It's over 1 s⁻¹ on both by all 3 methods."}}, "run_times": {"about": "Measured hours of all the calculations that this pair draws on, most of which other records share. A card is a GPU.", "programs": ["dft", "dft", "PET-MAD-S 1.6.0", "simple-dftd3 1.7"], "r²SCAN+rVV10": {"core_hours": 2467.49}, "rev-vdW-DF2": {"core_hours": 122.65}, "optB88-vdW": {"core_hours": 121.62}, "HSE06-D3(BJ)": {"core_hours": 1.46, "card_hours": 0.14}, "ωB97M-V": {"core_hours": 0.21, "card_hours": 0.21}, "searches, and other runs": {"core_hours": 535.32, "card_hours": 0.23}}}